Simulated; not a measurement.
{"formula": "AgNb(AsO4)2", "space_group": "P-3m1", "property": "band gap under pressure", "method": {"name": "r²SCAN, from cells of slightly less and more volume with the shape and atoms relaxed, at 0 K", "program": "dft", "known_error": "In our tests of r²SCAN on nine mostly stiff crystals without moments, the gap's dE/d ln V was on average 1.0 eV from the measured one and its dE/dP 7 meV per GPa, though a soft crystal's error per GPa can be many times that."}, "notes": ["The remaining notes are on the crystal's structure and ground state.", "r²SCAN puts Cu's and Ag's filled d levels too high, so such a compound's gap is typically 0.8 to 1.5 eV too narrow, and can close."], "caution": "Some of these results are doubtful; see the notes after them.", "structure": {"cell": {"a": 5.413, "c": 6.581}, "sites": [["Ag", "1a", 0, 0, 0], ["Nb", "1b", 0, 0, 0.5], ["As", "2d", "1/3", "2/3", 0.2162], ["O", "2d", "1/3", "2/3", 0.9692], ["O", "6i", 0.1675, 0.8325, 0.3223]], "relaxed_in": "r²SCAN", "starting_structure": "a calculated one from the Alexandria database"}, "values": {"gap_slope_with_pressure_meV_per_GPa": null, "gap_slope_with_log_volume_eV": null, "least_direct_gap_slope_with_log_volume_eV": 2.05, "hydrostatic_bulk_modulus_GPa": 61.3}, "ground_state": {"method": "r²SCAN", "program": "dft", "energy_above_hull_meV_per_atom": 74, "band_gap_eV": 2.75, "magnetic_order": "none"}, "notes_on_the_results": {"notes": ["With 2% less and more volume (steps of 0.02 in ln V), and the shape and atoms relaxed, the pressure changes by +1.34 and −1.11 GPa, which is a bulk modulus of 61.3 GPa. Each 1% of volume changes a by 0.14% and c by 0.72%.", "The r²SCAN gap changes by 0 meV when squeezed and by −31 meV when stretched. Those make no single slope, as the top of the valence bands moves to another k-point when squeezed. The squeezed side alone gives a dE/d ln V of −0.01 eV and the stretched side −1.57, and neither counts as a result.", "The least direct gap changes by −37 meV when squeezed and by +45 meV when stretched, so its dE/d ln V is 2.05 eV and its dE/dP is −33.5 meV per GPa.", "Its elastic constants didn't settle whether the structure is mechanically stable, and these results are for it with its symmetry kept."]}, "run_times": {"this_property": ["r²SCAN relaxation in a fixed cell, 5 runs (12 atoms, 288 k-points): from 8 s (2 steps) to 12 s (5 steps) on 16 vCPUs, summing to 50 s.", "r²SCAN single point with band energies, 3 runs (12 atoms, 72 k-points, bands at 44 k-points): 13 s each on 4 vCPUs (Intel Xeon), summing to 39 s.", "Together these used 16 vCPU-minutes."]}}